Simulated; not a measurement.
{"formula": "In3AlAs4", "space_group": "P-43m", "property": "band gap's change with temperature", "method": {"name": "the non-adiabatic theory of Allen, Heine and Cardona, with r²SCAN's electrons and harmonic phonons from displaced atoms in a supercell, and a learned potential's thermal expansion", "program": "VASP 6.6.1, with our DFT code for the Born charges, the electronic permittivity and the expansion's effect on the gap; UPET 0.3.1 for the learned potentials; phonopy 4.13.0 to test the phonons; and our own scripts for the force constants, the longest polar waves, Fröhlich's estimate and the expansion", "known_error": "In our tests on tetrahedral group IV, III–V and II–VI semiconductors, 12 slopes near 300 K were typically 12% off measurement, mostly too gentle, and 15 zero-point shifts 40% off (most against the values in Miglio et al., arXiv:2011.12765), mostly too large in size, but other crystals may err far more: in LiH the method missed nearly all of the gap's measured fall from 0 to 300 K."}, "notes": ["Each shift, and each change of the cell, is from the static crystal, whose atoms are at rest. A band edge's shift is positive upward in energy. The edges' wave vectors are the ground state's, and a real or warm crystal may order its valleys otherwise. Excitons, spin–orbit coupling and the phonons' anharmonicity are left out.", "The thermal expansion is by the quasi-harmonic approximation to first order, in the learned potential PET-OMAD, on a structure that the potential relaxed and DFT didn't. Its strains are put on the cell that is given, and DFT gives their effect on the gap.", "Such potentials' expansions are typically 10 to 20% off measurement, and sometimes far more.", "The phonons were calculated in one supercell, of 64 atoms and with one wave vector for its electrons, and interpolated to a mesh of 16×16×16, with a correction for longer polar waves.", "The interpolation has the atoms' dipoles but not their quadrupoles, which overstates the piezoelectric coupling to sound, and can steepen the gap's fall by a few hundredths of a meV/K.", "The vibrations are calculated without rVV10, in the cell that was relaxed with it.", "Fröhlich's binding, αħω, is what the field of the polar phonons alone would give a carrier at its band edge, and is only for comparison. Its mass is the square of the mean of √m over directions and over the edge's bands, a polar phonon's energy from the edge.", "The gap at 300 K is the ground state's gap plus the shift, so it has that gap's error."], "caution": "The crystal's structure or ground state is in some doubt; see the notes after the results.", "values": {"slope_at_300_K_meV_per_K": -0.32, "zero_point_shift_meV": -55, "shift_at_300_K_meV": -120, "change_from_0_to_300_K_meV": -65, "band_gap_at_300_K_in_r²SCAN+rVV10_eV": 0.63, "by_vibrations_at_a_fixed_lattice": {"slope_at_300_K_meV_per_K": -0.24, "zero_point_shift_meV": -33, "shift_at_300_K_meV": -88}, "by_thermal_expansion": {"slope_at_300_K_meV_per_K": -0.08, "zero_point_shift_meV": -22, "shift_at_300_K_meV": -32}, "valence_edge_at_a_fixed_lattice": {"at": "Γ", "slope_at_300_K_meV_per_K": 0.15, "zero_point_shift_meV": 22, "shift_at_300_K_meV": 56}, "conduction_edge_at_a_fixed_lattice": {"at": "Γ", "slope_at_300_K_meV_per_K": -0.09, "zero_point_shift_meV": -11, "shift_at_300_K_meV": -32}, "frohlich_coupling": {"hole": 0.29, "electron": 0.088}, "frohlich_binding_meV": {"hole": 9, "electron": 3}, "frohlich_mass_m_e": {"hole": 0.56, "electron": 0.053}, "mean_electronic_permittivity": 11.0, "mean_static_permittivity": 13.6, "mean_polar_phonon_meV": 30, "mean_phonon_meV": 21, "rms_displacement_along_one_axis_pm": {"Al": {"0 K": 5.3, "300 K": 9.9}, "As": {"0 K": 4.2, "300 K": 9.6}, "In": {"0 K": 4.1, "300 K": 10.6}}, "volume_change_in_a_learned_potential_percent": {"0 K": 0.35, "300 K": 0.5}}, "structure": {"cell": {"a": 5.972}, "sites": [["In", "3c", 0, 0.5, 0.5], ["Al", "1a", 0, 0, 0], ["As", "4e", 0.2391, 0.2391, 0.2391]], "relaxed_in": "r²SCAN+rVV10", "starting_structure": "an ordered model of a disordered alloy, made by putting other elements into a structure from the Materials Project or the Crystallography Open Database and relaxing it with the learned potential PET-OMat"}, "ground_state": {"method": "r²SCAN+rVV10", "program": "our DFT code", "energy_above_hull_meV_per_atom": 8, "band_gap_eV": 0.75, "magnetic_order": "none"}, "notes_on_the_results": {"notes": ["A second learned potential, PET-MAD, gives its own expansion, likewise of a structure that it relaxed, which moves the gap by −23 meV at 0 K and −40 meV at 300 K, with a slope of −0.105 meV/K.", "Halving that mesh moves the shifts at 0 and 300 K by 5 and 2 meV, and the slope by 0.01 meV/K.", "In VASP's runs for the vibrations, the gap between the wave vectors of the ground state's edges is 0.76 eV before any shift.", "The remaining notes are on the crystal's structure and ground state.", "At its size, the gap in r²SCAN+rVV10 is typically 20 to 40% too narrow, by our tests, and can be under half the real one."]}, "run_times": {"this_property": ["Our DFT code, r²SCAN single point (8 atoms, 256 k-points): 7 s on 4 vCPUs (AMD EPYC).", "Our DFT code, r²SCAN DFPT permittivity and Born charges with their ground state (8 atoms, 256 k-points, 256-point k-mesh for the density and further k-points of its own for the field's response): 22 s on 16 vCPUs (AMD EPYC).", "The learned potential PET-OMAD, relaxation, and quasi-harmonic phonons in supercells (8-atom unit cell): 83 s on 4 vCPUs (AMD EPYC).", "Our DFT code, r²SCAN+rVV10 single point, 7 runs (8 atoms, 256 k-points): 7 to 10 s each on 4 vCPUs (AMD EPYC), summing to 64 s.", "Our DFT code, r²SCAN+rVV10 single point with band energies, 7 runs (8 atoms, 108 k-points, bands at 26 k-points): 9 to 12 s each on 4 vCPUs (AMD EPYC), summing to 75 s.", "The learned potential PET-MAD, relaxation, and quasi-harmonic phonons in supercells (8-atom unit cell): 71 s on 4 vCPUs (AMD EPYC)."]}}